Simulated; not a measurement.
{"formula": "Pt4Cu3Zn", "space_group": "I4/mmm", "property": "optical response and colour of a metal", "method": {"name": "r²SCAN", "program": "dft", "known_error": "In our tests on 21 metals, its reflectance near 633 nm missed the measured one by 4 percentage points in the median, but by 19 to 28 in copper, TiN and AuAl₂, and in an earlier test by 38 in VN."}, "notes": ["The spectrum is that of independent particles, without local fields or spin–orbit coupling. The free electrons' damping isn't calculated, but taken as 0.1 eV. The transitions between bands are smeared by 0.1 eV, and their lifetimes, which would smooth peaks and dips, are left out.", "A reflectance is a flat surface's at normal incidence, and the colour is that of its mirror reflection in daylight. They and ε are means over polarisations. The film is free-standing and has that mean ε, and the sunlight is AM1.5G. The sphere is far smaller than the wavelength, and a value for a range is a mean over photon energy.", "r²SCAN puts the filled d bands of Cu too high, so any transitions from them begin too low, in a true metal by some tenths of an eV.", "The lowest plasmon is taken as the first energy at which ε₁ rises through zero with an ε₂ under 2, or under 5 if that zero is sharp."], "structure": {"cell": {"a": 3.936, "c": 14.071}, "sites": [["Pt", "8g", 0, 0.5, 0.1255], ["Cu", "2a", 0, 0, 0], ["Cu", "4e", 0, 0, 0.2499], ["Zn", "2b", 0, 0, 0.5]], "relaxed_in": "r²SCAN", "starting_structure": "a calculated one from the Alexandria database"}, "values": {"unscreened_plasma_energy_of_free_electrons_eV": 5.75, "least_unscreened_plasma_energy_over_polarisations_eV": 5.49, "polarisation_of_plasmon_and_onset": "none, as they are those of the mean ε", "lowest_plasmon_eV": null, "interband_onset_eV": null, "reflectance_percent": {"450 nm": 53, "550 nm": 55, "633 nm": 64, "650 nm": 65}, "permittivity_at_633_nm": {"ε1": -9.5, "ε2": 15}, "interband_ε2": {"0.5 eV": 113, "0.75 eV": 50, "1 eV": 30, "1.25 eV": 26, "1.5 eV": 22, "2 eV": 14, "3 eV": 14, "5 eV": 5.5}, "plasmonic_quality_−ε1/ε2_at_633_nm": 0.65, "colour_CIELAB": {"L*": 80, "a*": 5, "b*": 3, "C*": 6}, "sunlight_absorbed_by_an_opaque_piece_percent": 32, "daylight_through_a_10_nm_film_percent": 30, "width_of_hyperbolic_range_eV": 0.0, "absorption_of_a_small_sphere_in_water_um2_per_um3": {"400 to 700 nm": 18, "700 to 1350 nm": 4.2}, "mean_interband_ε2_from_800_to_2500_nm": 40}, "ground_state": {"method": "r²SCAN", "program": "dft", "energy_above_hull_meV_per_atom": 8, "magnetic_order": "none"}, "notes_on_the_results": {"notes": ["The free electrons' plasma energy is 5.75 eV (5.9 across c and 5.5 along c). The mean ε₁ first rises through zero at 5.70 eV, but with an ε₂ of 5.1 that is too damped to count as a plasmon. The mean ε has no plasmon up to 24 eV.", "The mean ε₂ of the transitions between bands is already over 1 at 0.3 eV, the lowest energy that is looked at, so no onset is given.", "At 633 nm, depending on the polarisation, it reflects 61% across c and 71% along c, a contrast of 10 points.", "The absorption of a small sphere of it in water has no strong, clear peak between 0.5 and 5 eV, but rises to 75 μm² per μm³ by 5 eV. The sphere's plasmon needs ε₁ near −3.5 and a small ε₂.", "From 5.24 eV to 6.58 eV, ε₁ is negative for one polarisation and positive for another. But to count as hyperbolic it has to be larger in size than ε₂ in both, and no such range is 0.05 eV wide. Within that stretch it comes nearest at 5.56 eV, where ε is −0.69 + 5.5i across c and 0.59 + 4.5i along c."]}, "run_times": {"this_property": ["r²SCAN single point with independent-particle optics (8 atoms, 512 k-points, 128 bands, k·p interpolation between the k-points): 2.4 min on 4 vCPUs (AMD EPYC)."]}}